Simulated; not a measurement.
{"formula": "YFe5", "space_group": "F-43m", "property": "optical response and colour of a metal", "method": {"name": "r²SCAN", "program": "dft", "known_error": "In our tests on 21 metals, its reflectance near 633 nm missed the measured one by 4 percentage points in the median, but by 19 to 28 in copper, TiN and AuAl₂, and in an earlier test by 38 in VN."}, "notes": ["The spectrum is that of independent particles, without local fields or spin–orbit coupling. The free electrons' damping isn't calculated, but taken as 0.1 eV. The transitions between bands are smeared by 0.1 eV, and their lifetimes, which would smooth peaks and dips, are left out.", "A reflectance is a flat surface's at normal incidence, and the colour is that of its mirror reflection in daylight. They and ε are means over polarisations. The film is free-standing and has that mean ε, and the sunlight is AM1.5G. The sphere is far smaller than the wavelength, and a value for a range is a mean over photon energy.", "These are the figures of the magnetic order that is given, and can change much with that order. The plasma energy and colour can be far off if the moments are false.", "The lowest plasmon is taken as the first energy at which ε₁ rises through zero with an ε₂ under 2, or under 5 if that zero is sharp. The strongest peak of energy loss can lie far higher. Over 8 eV ε₁ often grazes zero, so the plasmon can be many eV wide, and another zero could have counted. Its energy hasn't been tested against measurement.", "The remaining notes are on the crystal's structure and ground state.", "r²SCAN puts the magnetic metals Cr, Fe and Co too low in energy beside many of their compounds, so one that has been made can seem unstable, most of all where that element is among its competing phases.", "r²SCAN can give a metal moments that are too large, or that the real one lacks, and can choose the wrong order."], "caution": "The crystal's structure or ground state is in some doubt; see the notes after the results.", "structure": {"cell": {"a": 7.024}, "sites": [["Y", "4a", 0, 0, 0], ["Fe", "4c", 0.25, 0.25, 0.25], ["Fe", "16e", 0.6246, 0.6246, 0.6246]], "relaxed_in": "r²SCAN", "starting_structure": "a calculated one from the Alexandria database"}, "values": {"unscreened_plasma_energy_of_free_electrons_eV": 3.31, "lowest_plasmon_eV": 8.79, "interband_onset_eV": null, "reflectance_percent": {"450 nm": 59, "550 nm": 60, "633 nm": 63, "650 nm": 64}, "permittivity_at_633_nm": {"ε1": -6.5, "ε2": 28}, "interband_ε2": {"0.5 eV": 31, "0.75 eV": 48, "1 eV": 40, "1.25 eV": 40, "1.5 eV": 39, "2 eV": 27, "3 eV": 14, "5 eV": 6.5}, "plasmonic_quality_−ε1/ε2_at_633_nm": 0.23, "colour_CIELAB": {"L*": 82, "a*": 2, "b*": 2, "C*": 3}, "sunlight_absorbed_by_an_opaque_piece_percent": 38, "daylight_through_a_10_nm_film_percent": 19, "absorption_of_a_small_sphere_in_water_um2_per_um3": {"400 to 700 nm": 14, "700 to 1350 nm": 3.5}, "mean_interband_ε2_from_800_to_2500_nm": 41}, "ground_state": {"method": "r²SCAN", "program": "dft", "energy_above_hull_meV_per_atom": 107, "magnetic_order": "ferromagnetic"}, "notes_on_the_results": {"notes": ["The mean ε₁ first rises through zero at 0.46 eV, but with an ε₂ of 40 that is too damped to count as a plasmon. The lowest zero that is sharp, or has little loss, is the plasmon at 8.79 eV.", "Up to 8 eV, the mean ε₂ of the transitions between bands has local peaks of 49 at 0.7 eV and 8.6 at 5.8 eV. It is already over 1 at 0.3 eV, the lowest energy that is looked at, so no onset is given. A clear window, in which it stays under 1 just above the plasmon, is looked for only where the plasmon lies under 5 eV.", "The absorption of a small sphere of it in water has no strong, clear peak between 0.5 and 5 eV, but rises to 70 μm² per μm³ by 5 eV. The sphere's plasmon needs ε₁ near −3.5 and a small ε₂.", "The remaining notes are on the crystal's structure and ground state.", "Another structure of this formula, one from the Materials Project in space group P6/mmm, lies 86 meV per atom below the crystal."]}, "run_times": {"this_property": ["r²SCAN single point with independent-particle optics (6 atoms, 1,024 k-points, 111 bands, k·p interpolation between the k-points, spin-polarised): 1.9 min on 4 vCPUs (Intel Xeon)."]}}